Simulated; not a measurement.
{"formula": "C9H9F3N4O4", "space_group": "P-1", "property": "orbital make-up of the electronic states", "method": {"name": "r²SCAN+rVV10, with Löwdin's projections of the states", "program": "our DFT code", "known_error": "In our tests on 61 crystals, our DFT code and VASP agreed within 0.05 eV on a centre and 1 point on a share nine times in ten, but another choice of orbitals often changes a share by 10 to 60% of itself, and typically moves a centre by 0.1 eV, or by 0.3 for an early metal's d and 0.7 for a metal's p."}, "notes": ["Our DFT code projects the states on free atoms' orbitals, made orthogonal by Löwdin's method, and our own script averages over energy, so counts and shares are approximate.", "A shell's centre is the mean energy of the middle 80% of its filled states, over all its element's atoms, and its marks are the means around their 10% and 90% points. Its count includes its share of the bonds, so a formally empty shell has one too.", "Energies are from the valence-band top, and states are counted down to −12 eV. A shell may have gaps between its marks, so its centre is a mean and needn't be a level. Weight in a distant band can pull a mark far out, and the centre too.", "The shares of the highest filled and the lowest empty state are means over any states that are degenerate with them. Those within 0.3 eV can differ, since a flatter band nearby can outweigh that state.", "The rest of the states lies in shells that aren't named, such as most elements' outer s, or in no orbital, as between the atoms.", "The remaining notes are on the crystal's structure and ground state.", "In a crystal of molecules, the gap in r²SCAN+rVV10 was typically 35 to 45% narrower than by G₀W₀ in our tests."], "caution": "Some of these results are doubtful; see the notes after them.", "values": {"filled_shells": {"C 2p": {"electrons_per_atom": 2.2, "centre_eV": -6.0, "lower_mark_eV": -9.8, "upper_mark_eV": -2.2}, "H 1s": {"electrons_per_atom": 0.6, "centre_eV": -5.84, "lower_mark_eV": -9.6, "upper_mark_eV": -3.3}, "O 2p": {"electrons_per_atom": 4.6, "centre_eV": -3.69, "lower_mark_eV": -7.5, "upper_mark_eV": -1.2}, "N 2p": {"electrons_per_atom": 3.3, "centre_eV": -5.37, "lower_mark_eV": -10.1, "upper_mark_eV": -1.4}, "F 2p": {"electrons_per_atom": 5.2, "centre_eV": -6.01, "lower_mark_eV": -9.7, "upper_mark_eV": -4.2}}, "shares_within_0.3_eV_of_the_valence_band_top_percent": {"C 2p": 46, "N 2p": 28, "O 2p": 21, "H 1s": 4, "the rest": 1}, "shares_within_0.3_eV_of_the_conduction_band_bottom_percent": {"C 2p": 59, "N 2p": 21, "O 2p": 13, "H 1s": 2, "the rest": 5}, "shares_of_the_highest_filled_state_percent": {"C 2p": 38, "N 2p": 36, "O 2p": 20, "H 1s": 4, "the rest": 1}, "shares_of_the_lowest_empty_state_percent": {"C 2p": 58, "N 2p": 20, "O 2p": 14, "H 1s": 2, "the rest": 6}}, "structure": {"cell": {"a": 5.11, "b": 8.472, "c": 12.784, "alpha": 91.49, "beta": 95.8, "gamma": 103.24}, "sites": [["C", "2i", -0.0124, 0.1702, 0.2897], ["C", "2i", 0.2002, 0.6663, 0.2148], ["C", "2i", 0.1855, 0.2377, 0.0215], ["C", "2i", 0.2392, 0.4105, 0.2972], ["C", "2i", 0.2564, 0.0257, 0.41], ["C", "2i", 0.3733, 0.6136, 0.5793], ["C", "2i", 0.4125, 0.3537, 0.6614], ["C", "2i", 0.371, 0.3195, 0.3632], ["C", "2i", 0.4164, 0.2201, 0.1054], ["H", "2i", 0.0993, 0.3932, 0.5588], ["H", "2i", 0.0644, 0.5846, 0.1558], ["H", "2i", 0.0855, 0.7313, 0.2605], ["H", "2i", 0.1765, 0.9345, 0.732], ["H", "2i", 0.075, 0.9285, 0.3968], ["H", "2i", 0.2344, 0.6601, 0.8294], ["H", "2i", 0.3072, 0.0577, 0.4936], ["H", "2i", 0.3464, 0.7538, 0.1769], ["H", "2i", 0.423, -0.0119, 0.3776], ["O", "2i", 0.2383, 0.6819, 0.5175], ["O", "2i", 0.3139, 0.2084, 0.6667], ["O", "2i", 0.3945, 0.646, 0.8828], ["O", "2i", 0.4096, 0.0948, 0.1493], ["N", "2i", 0.0015, 0.3175, 0.2515], ["N", "2i", 0.2027, 0.1662, 0.357], ["N", "2i", 0.2823, 0.4505, 0.5993], ["N", "2i", 0.3442, 0.5705, 0.2828], ["F", "2i", -0.0494, 0.1396, 0.0375], ["F", "2i", 0.1519, 0.3899, 0.0215], ["F", "2i", 0.2445, 0.2, 0.925]], "relaxed_in": "r²SCAN+rVV10", "starting_structure": "a measured one from the Crystallography Open Database"}, "ground_state": {"method": "r²SCAN+rVV10", "program": "our DFT code", "energy_above_hull_meV_per_atom": 207, "magnetic_order": "none"}, "notes_on_the_results": {"notes": ["What a shell has below the lowest energy that is counted, as in the 2s bands of N, O and F, is left out, so its count can be short. That limit may run through a band here, so the marks and centres of N 2p may depend on it.", "The remaining notes are on the crystal's structure and ground state.", "The crystal's relaxation moved far from the starting structure.", "Its volume ends 14% smaller and its cell's c ends 14% shorter than in the measured structure from which it began. The calculation leaves out thermal and zero-point expansion."]}, "run_times": {"this_property": ["Our DFT code, r²SCAN+rVV10 single point with density of states (58 atoms, 45 k-points, 385-point k-mesh for the density of states): 4.0 min on 16 vCPUs (Intel Xeon)."]}}